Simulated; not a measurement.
{"formula": "C3H5NO", "space_group": "P2_1/c", "property": "effective masses", "method": {"name": "r²SCAN+rVV10 without spin–orbit coupling or phonons, as the bare bands' conductivity masses, averaged over each edge's carriers at 300 K", "program": "The DFT code and BoltzTraP2 26.3.1"}, "notes": ["A carrier's mass is the harmonic mean over directions.", "The distance to the next band is the least at one k-point, among the states within 0.1 eV of the edge.", "Coordinates of k are in the reciprocal axes of the conventional cell.", "The remaining notes are on the crystal's structure and ground state.", "In a crystal of molecules, the gap in r²SCAN+rVV10 was typically 35 to 45% narrower than by G₀W₀ in our tests."], "caution": "Some of these results are doubtful; see the notes after them.", "values": {"electron_mass_mₑ": 4.5, "electron_masses_by_direction_mₑ": {"along b": 2.8, "at 11° from [101]": 4.7, "along [10−1]": 11}, "electron_density_of_states_mass_mₑ": 7.4, "effective_density_of_conduction_states_at_300_K_per_cm3": 5e+20, "conduction_bottom_at": "near k = (0, 0.32, 0)", "distance_to_the_next_conduction_band_eV": 0.0, "hole_mass_mₑ": 16, "hole_masses_by_direction_mₑ": {"along b": 13, "at 14° from c": 14, "at 14° from the normal to the bc plane": 27}, "hole_density_of_states_mass_mₑ": 17, "effective_density_of_valence_states_at_300_K_per_cm3": 1.8e+21, "valence_top_at": "near k = (0, 0.44, 0)", "distance_to_the_next_valence_band_eV": 0.0}, "structure": {"cell": {"a": 8.14, "b": 5.559, "c": 9.705, "beta": 122.32}, "sites": [["C", "4e", 0.1409, 0.1566, 0.3809], ["C", "4e", 0.2135, 0.5151, 0.9937], ["C", "4e", 0.3258, 0.7187, 0.9867], ["H", "4e", 0.0578, 0.1948, 0.8851], ["H", "4e", 0.1641, 0.1527, 0.2807], ["H", "4e", 0.1939, 0.512, 0.096], ["H", "4e", 0.3776, 0.6509, 0.7045], ["H", "4e", 0.4826, 0.4872, 0.6146], ["O", "4e", 0.3475, 0.7524, 0.3698], ["N", "4e", 0.4011, 0.629, 0.6123]], "relaxed_in": "r²SCAN+rVV10", "starting_structure": "a measured one from the Crystallography Open Database"}, "ground_state": {"method": "r²SCAN+rVV10", "program": "dft", "energy_above_hull_meV_per_atom": 173, "magnetic_order": "none"}, "notes_on_the_results": {"notes": ["HSE06 puts the valence top at zone-boundary point k = (0.5, 0.5, 0), so the holes' masses may differ from these.", "The remaining notes are on the crystal's structure and ground state.", "Its volume ends 7% smaller than in the measured structure from which it began. The calculation leaves out thermal and zero-point expansion.", "Another structure of this formula, a measured one (COD 4500780) in space group P-1, made of separate C₆H₁₀O₂N₂ molecules, lies 58 meV per atom below the crystal."], "on_the_method": {"known_error": "We have no test on crystals of molecules or on bands as narrow as its electrons' and holes', whose masses depend strongly on the functional, and whose real carriers often hop as small polarons."}}, "run_times": {"this_property": ["r²SCAN+rVV10 single point with band energies, 7 runs (40 atoms, 24 k-points): from 5 s (bands at 1 k-point) to 49 s (bands at 320 k-points) on 16 vCPUs, summing to 2.5 min.", "BoltzTraP2, band interpolation and Boltzmann transport (40 atoms, 12 bands, 607 irreducible k-points): 25 s on 4 vCPUs (AMD EPYC).", "Together these used 41 vCPU-minutes."]}}